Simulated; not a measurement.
{"formula": "Li2FeSiO4", "space_group": "Pmn2_1", "property": "phonon spectrum", "method": {"name": "harmonic phonons by finite displacements in r²SCAN+U", "program": "The DFT code for the forces and phonopy 4.13 for the interpolation, with our own scripts for the force constants and sums", "known_error": "In our tests of r²SCAN on magnetic insulators, mostly with a U, the highest optical frequency at Γ, without any longitudinal shift, was typically 1% from the measured one and at worst 35% (17 crystals), and the entropy, which lacks the spins' part, up to 22% too low (4)."}, "notes": ["The force constants are from frozen waves at 8 distinct wavevectors, on a superlattice that is at least 9 Å across.", "Its magnetic state has less symmetry than its space group, as has any distortion that comes with it, which can split modes, and where it makes two kinds of one named point, the softer is listed.", "The LO–TO splitting is from Born charges and ε∞ found by perturbation theory with PBEsol+U, on the crystal as relaxed in PBEsol+U, with a U of 3.5 eV on Fe, so the longitudinal modes and the highest frequency are less sure than the rest.", "The optical frequencies at Γ are without the shift of the longitudinal modes.", "On a superlattice under 10 Å across the displacements may be off by 5% or more, since it has few of the long waves on which they rest.", "The sums over the modes are given whether or not the crystal survives to each temperature, and leave out anharmonicity, thermal expansion and the spins' part.", "An instability between the calculated wavevectors could be missed, as could a weak one to a uniform strain.", "The Debye temperature is that of a Debye spectrum with the same mean frequency, and can lie far from the usual one, which rests on the sound waves.", "The dispersion's lines are in the reciprocal axes of the conventional cell, and run from Γ up to the wave that doubles the primitive cell. A point with * is interpolated, which is least sure for the lowest branches, and can make a real mode imaginary. At ζ = 0 the longitudinal modes have their shift for that direction. On a superlattice under 10 Å across, a low mode with * can be off by half or more, as one was in our test of HfVGe. The moments make some equivalent directions unlike. Each line is only one of those, and its indices don't say which.", "Wavevectors q are in the reciprocal axes of the conventional cell.", "The remaining notes are on the crystal's structure and ground state.", "In our tests on oxides, the gap in r²SCAN with a U missed measured ones by 0.5 eV on average, and was about as often too wide as too narrow.", "r²SCAN+U can choose the wrong magnetic order, or give one to a crystal that really has none."], "caution": "The crystal's structure or ground state is in some doubt; see the notes after the results.", "values": {"has_imaginary_modes": false, "highest_frequency_cm-1": 990, "optical_frequencies_at_gamma_cm-1": [116, 136, 148, 178, 196, 196, 204, 225, 255, 276, 309, 328, 334, 348, 368, 398, 409, 411, 421, 421, 424, 436, 439, 445, 455, 468, 470, 479, 482, 484, 515, 518, 520, 533, 552, 578, 596, 825, 835, 873, 875, 887, 895, 902, 926], "highest_longitudinal_frequency_at_gamma_cm-1": 990, "frequencies_at_zone_boundary_cm-1": {"q = (0, 1/2, 0)": [80, 87, 107, 119, 125, 152, 177, 197, 200, 206, 222, 252, 265, 269, 329, 348, 366, 375, 392, 403, 408, 411, 418, 420, 432, 441, 450, 451, 459, 479, 481, 486, 509, 513, 527, 536, 540, 556, 582, 653, 832, 840, 879, 883, 893, 895, 897, 978], "q = (1/2, 0, 0)": [99, 99, 103, 103, 164, 164, 190, 190, 224, 224, 248, 248, 268, 268, 342, 342, 366, 366, 394, 394, 398, 398, 423, 423, 445, 445, 453, 453, 469, 469, 486, 486, 491, 491, 530, 530, 565, 565, 596, 596, 830, 830, 877, 877, 889, 889, 978, 978], "q = (0, 0, 1/2)": [99, 99, 102, 102, 115, 115, 188, 188, 190, 190, 231, 231, 252, 252, 330, 330, 367, 367, 406, 406, 408, 408, 421, 421, 452, 452, 474, 474, 476, 476, 486, 486, 494, 494, 546, 546, 566, 566, 589, 589, 834, 834, 886, 886, 892, 892, 953, 953], "q = (1/2, 0, 1/2)": [101, 101, 118, 118, 168, 168, 186, 186, 197, 197, 236, 236, 276, 276, 329, 329, 357, 357, 388, 388, 405, 405, 425, 425, 444, 444, 465, 465, 471, 471, 493, 493, 509, 509, 543, 543, 554, 554, 593, 593, 831, 831, 881, 881, 899, 899, 963, 963], "q = (1/2, 1/2, 1/2)": [109, 110, 122, 122, 186, 186, 202, 202, 214, 214, 234, 235, 248, 248, 313, 313, 373, 373, 379, 379, 403, 403, 418, 418, 449, 449, 459, 459, 469, 469, 480, 480, 501, 501, 551, 551, 572, 572, 595, 595, 838, 838, 899, 899, 911, 911, 932, 932], "q = (1/2, 1/2, 0)": [111, 111, 117, 117, 164, 164, 189, 189, 232, 232, 252, 252, 272, 272, 329, 329, 366, 366, 395, 395, 403, 403, 425, 425, 430, 430, 444, 444, 467, 467, 489, 489, 499, 499, 530, 530, 562, 562, 601, 601, 836, 836, 876, 876, 892, 892, 962, 962], "q = (0, 1/2, 1/2)": [111, 111, 118, 118, 134, 134, 182, 182, 210, 210, 230, 230, 263, 263, 315, 315, 325, 325, 408, 408, 413, 413, 430, 430, 444, 444, 462, 462, 463, 463, 474, 474, 536, 536, 548, 548, 560, 560, 603, 603, 839, 839, 886, 886, 914, 914, 928, 928]}, "dispersion_cm-1": {"(ζ, 0, 0)": {"ζ = 0": [0, 0, 0, 116, 136, 148, 178, 196, 196, 213, 225, 255, 276, 309, 328, 334, 348, 368, 398, 409, 415, 421, 421, 424, 439, 445, 455, 463, 468, 470, 479, 482, 491, 518, 520, 533, 552, 576, 578, 596, 825, 835, 875, 887, 895, 902, 926, 990], "ζ = 1/4*": [51, 52, 109, 132, 136, 163, 176, 178, 214, 218, 238, 249, 259, 303, 336, 344, 346, 370, 398, 401, 410, 410, 422, 422, 444, 448, 448, 455, 468, 471, 483, 486, 489, 506, 522, 536, 553, 574, 587, 598, 827, 832, 875, 887, 887, 894, 950, 989], "ζ = 1/2": [99, 99, 103, 103, 164, 164, 190, 190, 224, 224, 248, 248, 268, 268, 342, 342, 366, 366, 394, 394, 398, 398, 423, 423, 445, 445, 453, 453, 469, 469, 486, 486, 491, 491, 530, 530, 565, 565, 596, 596, 830, 830, 877, 877, 889, 889, 978, 978]}, "(0, ζ, 0)": {"ζ = 0": [0, 0, 0, 116, 136, 149, 178, 196, 201, 204, 225, 257, 276, 309, 328, 339, 348, 368, 398, 409, 411, 421, 422, 424, 436, 439, 445, 456, 468, 470, 479, 484, 515, 518, 519, 527, 552, 565, 596, 623, 825, 838, 873, 875, 887, 902, 903, 979], "ζ = 1/4*": [49, 57, 94, 115, 137, 150, 181, 186, 194, 205, 238, 244, 259, 292, 335, 343, 364, 364, 403, 406, 411, 420, 422, 425, 427, 431, 447, 455, 465, 475, 485, 486, 502, 521, 522, 528, 554, 554, 586, 642, 829, 839, 876, 879, 889, 898, 901, 979], "ζ = 1/2": [80, 87, 107, 119, 125, 152, 177, 197, 200, 206, 222, 252, 265, 269, 329, 348, 366, 375, 392, 403, 408, 411, 418, 420, 432, 441, 450, 451, 459, 479, 481, 486, 509, 513, 527, 536, 540, 556, 582, 653, 832, 840, 879, 883, 893, 895, 897, 978]}, "(0, 0, ζ)": {"ζ = 0": [0, 0, 0, 116, 136, 148, 178, 196, 200, 204, 244, 255, 276, 309, 328, 334, 349, 368, 398, 411, 421, 421, 423, 424, 436, 445, 455, 468, 470, 475, 482, 484, 492, 515, 520, 533, 552, 569, 578, 600, 825, 835, 873, 876, 895, 902, 926, 974], "ζ = 1/4*": [55, 63, 106, 113, 126, 131, 185, 187, 191, 198, 229, 238, 262, 274, 339, 343, 355, 368, 400, 408, 411, 419, 420, 425, 444, 452, 464, 468, 472, 475, 482, 484, 498, 508, 525, 544, 554, 575, 582, 595, 828, 836, 877, 881, 897, 900, 930, 969], "ζ = 1/2": [99, 99, 102, 102, 115, 115, 188, 188, 190, 190, 231, 231, 252, 252, 330, 330, 367, 367, 406, 406, 408, 408, 421, 421, 452, 452, 474, 474, 476, 476, 486, 486, 494, 494, 546, 546, 566, 566, 589, 589, 834, 834, 886, 886, 892, 892, 953, 953]}}, "density_of_states": {"bin_width_cm-1": 50, "percent_of_modes": [0, 3, 8, 7, 8, 4, 5, 6, 14, 13, 8, 7, 1, 0, 0, 0, 4, 7, 4, 2]}, "mean_frequency_cm-1": 450, "mean_frequency_by_element_cm-1": {"Li": 437, "Fe": 197, "Si": 580, "O": 487}, "debye_temperature_of_the_mean_frequency_K": 863, "widest_gap_cm-1": 172, "branch_groups": [{"branches": 40, "range_cm-1": [0, 653], "kinetic_energy_percent": {"O": 47, "Li": 30, "Fe": 15}}, {"branches": 2, "range_cm-1": [825, 841], "kinetic_energy_percent": {"O": 96}}, {"branches": 6, "range_cm-1": [873, 990], "kinetic_energy_percent": {"O": 56, "Si": 43}}], "zero_point_energy_meV_per_atom": 83.7, "vibrational_free_energy_meV_per_atom": {"50 K": 84, "100 K": 83, "200 K": 77, "298 K": 65, "600 K": -5, "1000 K": -151}, "vibrational_entropy_J_per_K_mol_atoms": {"50 K": 0.6, "100 K": 2.9, "200 K": 8.9, "298 K": 14.8, "600 K": 28.7, "1000 K": 40.6}, "isochoric_heat_capacity_J_per_K_mol_atoms": {"50 K": 1.6, "100 K": 5.3, "200 K": 12.5, "298 K": 17.0, "600 K": 22.2, "1000 K": 23.9}, "isochoric_specific_heat_at_298_K_J_per_g_K": 0.839, "mean_on_site_force_constant_N_per_m": {"Li": 82, "Fe": 177, "Si": 722, "O": 281}, "rms_displacement_along_one_axis_at_298_K_Å": {"Li": 0.102, "Fe": 0.088, "Si": 0.069, "O": 0.084}, "rms_displacement_along_one_axis_at_0_K_Å": {"Li": 0.078, "Fe": 0.045, "Si": 0.042, "O": 0.055}, "rms_displacement_by_axis_at_298_K_Å": {"Li": {"a": 0.1, "b": 0.099, "c": 0.108}, "Fe": {"a": 0.075, "b": 0.091, "c": 0.097}, "Si": {"a": 0.063, "b": 0.071, "c": 0.074}, "O": {"a": 0.079, "b": 0.085, "c": 0.089}}}, "structure": {"cell": {"a": 6.282, "b": 5.305, "c": 4.926}, "sites": [["Li", "4b", 0.25, 0.1689, 0], ["Fe", "2a", 0, 0.3211, 0.493], ["Si", "2a", 0, 0.6695, 0.0091], ["O", "2a", 0, 0.3737, 0.9115], ["O", "2a", 0, 0.6795, 0.3406], ["O", "4b", 0.2136, 0.8144, 0.898]], "relaxed_in": "r²SCAN+U (U = 2.5 eV on Fe)", "starting_structure": "a measured one from the Crystallography Open Database"}, "ground_state": {"method": "r²SCAN+U", "program": "dft", "energy_above_hull_meV_per_atom": 0, "magnetic_order": "antiferromagnetic"}, "notes_on_the_results": {"notes": ["The zone's boundary is listed only where a wave doubles the cell. The softest mode there has 53% of its kinetic energy on Fe, 29% on O and 14% on Si, and moves the atoms mostly along c. Fe moves furthest.", "The forces are those of its calculated antiferromagnetic order at 0 K.", "The remaining notes are on the crystal's structure and ground state.", "The lowest calculated mixture of competing phases rests on the fitted energy of Fe, with which that metal's compounds are usually off by 0.1 eV for each of its atoms, and seldom by over 0.3. Alloys and other metal-rich compounds of Fe are left out in r²SCAN+U, and one of them might lower the mixture."]}, "run_times": {"this_property": ["r²SCAN+U single point, 217 runs (spin-polarised): from 18 s (32 atoms, 48 k-points) to 72 s (64 atoms, 24 k-points) on 16 vCPUs (AMD EPYC), summing to 2.5 h.", "PBEsol+U single point, 3 runs (32 atoms, spin-polarised): from 18 s (32 k-points) to 80 s (120 k-points) on 4 vCPUs (AMD EPYC 9R45), summing to 1.9 min.", "PBEsol+U search for the lowest filling of the orbitals (32 atoms, 8 k-points, spin-polarised, light settings): 33 s on 4 vCPUs (Intel Xeon 6975P-C).", "PBEsol+U relaxation (32 atoms, 32 k-points, spin-polarised, 6 steps): 49 s on 4 vCPUs (Intel Xeon 6975P-C).", "PBEsol+U single point with band energies, 2 runs (32 atoms, 120 k-points, spin-polarised): 52 s (bands at 5 k-points) and 1.7 min (bands at 91 k-points) on 4 vCPUs.", "PBEsol+U DFPT permittivity and Born charges with their ground state (32 atoms, 48 k-points, 64-point k-mesh for the field's response in a reduced basis, spin-polarised): 4.8 min on 16 vCPUs (AMD EPYC).", "phonopy, phonon spectrum and thermal properties from given force constants (16 atoms): 5 s on 4 vCPUs (AMD EPYC).", "phonopy, phonon density of states from given force constants (16 atoms): 3 s on 4 vCPUs (AMD EPYC).", "phonopy, phonon dispersion from given force constants (16 atoms): 2 s on 4 vCPUs (AMD EPYC).", "Together these used 41 vCPU-hours."]}}